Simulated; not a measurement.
{"film": "amorphous In–Zn oxide (In:Zn = 1:1)", "defect": "an oxygen vacancy", "method": "Plane-wave PAW DFT in VASP 6.6.1, with the potentials In_d, Ga_d_GW, Zn, O and H, at 450 eV, in a periodic amorphous cell of about 72 metal atoms, made self-consistent at the one k-point (¼, ¼, ¼). Each run begins with a rough one in PBEsol, which in a charged cell gives a BRMIX warning, as it starts from neutral atoms. Every run is a single point at a structure that r²SCAN relaxed in our DFT code, in a cell that a learned potential had quenched. A defect's structure is a minimum from a search about one site. It needn't be the lowest there, nor its charge the stable one. The cell has one defect for about 100 O, and a uniform background cancels any charge. Its O are matched to the perfect film's by the least movement, which also names any vacant site, and a distance from the defect is from the nearest of that site and its H. r²SCAN and LAK are meta-GGAs, and HSE06 is a screened hybrid. A quadrupole coupling, as NMR sees it, is C_Q = eQV_zz/h, where V_zz is the largest principal value in size of the electric field gradient at the nucleus, with the atoms at rest and no spin. η is that tensor's asymmetry, from 0 to 1, and near 1 the sign of C_Q means little. Q is 2.85783 for ²H, −25.58 for ¹⁷O, 772 for ¹¹⁵In, 107 for ⁷¹Ga and 122 for ⁶⁷Zn, in mb (Pyykkö, Mol. Phys. 116, 1328, 2018), the last good to 8%. The cores are frozen, so their polarisation is left out. The atoms described are any H, any hydroxyl's O, the nearest metal to any H on metal and, where electrons are trapped, the nearby metal or pair of metals whose spheres gain most s electrons in r²SCAN. Beside an H, those must also match the metals that hold the electrons in our DFT code. If that leaves no O or no metal, the most changed one is added, which is that within 4 Å whose 1s level the defect moves most, up or down. In, Ga and Zn count as bonded to O within 2.65, 2.35 and 2.5 Å, and to H within 2.45, 2.2 and 2.25, and H to O within 1.3.", "film's_making": "The film is modelled by 7 cubic, periodic and stoichiometric cells of 162 atoms, with no surface and no hydrogen of their own. A learned potential cooled each from a melt, at 10 K/ps from 1,900 to 700 K, at no pressure. 5 more of this film's cells were dropped for beginning to crystallise. r²SCAN relaxed the cells to zero pressure, though a cube keeps a shear stress of about 1 GPa, and aged them: it put a vacancy (neutral, and +2) or a proton at each O, or a hydride beside each metal atom, relaxed, undid that and relaxed again, and kept any form that was over 0.04 eV lower with no O–O or metal–metal bond. A wider search can still find lower ones. A sputtered or ALD film isn't made so, and its structure may differ.", "known_errors": "Against PySCF's r²SCAN with all electrons in 11 small molecules, the gradients at In, Ga and Zn were on average 10 to 12% too small with the usual potentials, and 2 to 4% with semicore ones, which free the next s and p shells. With either they were about 4% too small at O, and 3% too large at H. In four cells of amorphous InGaZnO₄, semicore potentials raised In's by 10%, Ga's by 9% and Zn's by 4%. No value here is corrected for that. In five defects' cells with the usual potentials, a cutoff of 600 eV or four k-points moved an element's in r²SCAN by under 1% on average. No larger cell was tried, and no second code has repeated a film.", "lab_check": "Against seven measured couplings of Zn, Ga and O in crystalline oxides and hydroxides, r²SCAN's median miss was 20%, which misses our bar of 15%, LAK's 20% and HSE06's 18%. r²SCAN's were 20 to 26% too small at three Ga, 43% at the one Zn, and up to 17% too large at three O. With semicore potentials, which we tried afterwards, its median miss was 18%. We found none at In or H, or in a film.", "series": "Quadrupole couplings: oxygen vacancies in amorphous In–Zn oxide (In:Zn = 1:1)", "cell": {"name": "cell 5, site 105", "atoms_with_no_defect": "In36 Zn36 O90", "side_Å": 12.79, "film's_density_g/cm³": 6.32}, "charge": "+2", "metals_about_the_vacant_site_in_the_perfect_film": "InZn2", "atoms_within_4_Å_of_the_defect_or_described_below,_by_their_numbers_in_this_cell,_xyz_in_Å": "the vacant site: 0.00 0.00 0.00; Zn 54: 0.50 1.93 0.05; O 146: -0.81 1.19 -1.39; O 92: 0.58 0.87 1.79; Zn 69: -1.49 -0.54 -1.39; In 20: -0.49 -1.03 1.85; O 107: -1.45 -2.38 -1.11; O 128: 1.91 -2.22 -0.83; O 80: -3.13 -0.50 -0.02; Zn 48: 3.23 -0.96 -0.41; O 157: 0.82 -2.57 2.14; O 129: -0.69 3.49 0.00; O 118: 2.10 2.74 -0.85; Zn 39: -2.27 2.63 -0.77; Zn 61: -0.20 1.57 -3.22; O 115: 3.45 0.45 0.90; O 79: -2.00 -2.60 1.85; Zn 45: 1.91 -3.24 0.75; O 142: -1.07 -0.37 3.68", "nuclei": [{"nucleus": "¹⁷O of atom 92", "is": "the most changed O within 4 Å", "neighbours_(and_how_many_O_each_metal_has)": "Zn at 2.03 Å (4 O), In at 2.18 Å (4 O), In at 2.42 Å (5 O), In at 2.42 Å (6 O)", "from_the_defect_Å": 2.07, "in_the_perfect_film": "Zn at 2.03 Å (4 O), In at 2.12 Å (6 O), In at 2.12 Å (5 O), In at 2.54 Å (5 O)", "moved_from_there_Å": 0.65, "in_the_perfect_film_in_r²SCAN": {"C_Q_MHz": 2.94, "η": 0.54}, "C_Q_MHz": {"r²SCAN": 4.16, "LAK": 3.91, "HSE06": 4.37}, "η": {"r²SCAN": 0.68, "LAK": 0.73, "HSE06": 0.7}}, {"nucleus": "⁶⁷Zn of atom 69", "is": "the most changed metal within 4 Å", "neighbours": "O at 1.85, 1.86, 2.13 and 2.15 Å; nearest metal Zn at 2.77 Å", "from_the_defect_Å": 2.11, "in_the_perfect_film": "O at 1.87, 1.90, 1.92 and 2.11 Å; nearest metal Zn at 2.93 Å", "moved_from_there_Å": 0.26, "in_the_perfect_film_in_r²SCAN": {"C_Q_MHz": 31.1, "η": 0.48}, "C_Q_MHz": {"r²SCAN": -39.0, "LAK": -39.1, "HSE06": -41.8}, "η": {"r²SCAN": 0.22, "LAK": 0.22, "HSE06": 0.21}}], "other_atoms_within_4_Å": {"columns": "the atom (and its neighbours), its distance from the defect in Å, C_Q in MHz in the perfect film in r²SCAN, the same here in r²SCAN, LAK and HSE06, and η here in r²SCAN", "rows": ["Zn 54 (4 O) 1.99 -16.1 13.3 13.6 13.4 0.51", "O 146 (Zn4) 2.00 -2.72 0.78 0.69 0.81 0.78", "In 20 (4 O, was 5 O) 2.17 361 293 287 316 0.68", "O 107 (InZn2, was In2Zn2) 3.00 1.57 4.03 3.76 4.24 0.38", "O 128 (InZn2) 3.04 5.14 4.45 4.22 4.57 0.59", "O 80 (InZn3) 3.17 -1.49 -1.27 -1.23 -1.37 0.29", "Zn 48 (4 O) 3.39 -30.6 -27.3 -27.5 -29.0 0.31", "O 157 (InZn3) 3.45 2.39 2.78 2.57 2.94 0.49", "O 129 (In2Zn2) 3.56 2.81 2.64 2.45 2.76 0.90", "O 118 (In2Zn2) 3.56 -1.31 -1.37 -1.34 -1.36 0.94", "Zn 39 (4 O) 3.56 36.7 -27.0 -27.5 -28.1 0.69", "Zn 61 (4 O) 3.59 -27.0 -18.7 -18.9 -19.4 0.82", "O 115 (InZn3) 3.59 3.36 3.31 3.15 3.43 0.63", "O 79 (In2Zn2) 3.76 1.70 2.39 2.21 2.55 0.84", "Zn 45 (3 O) 3.83 51.3 54.4 55.3 55.2 0.18", "O 142 (In2Zn) 3.85 3.45 3.14 2.79 3.40 0.31"]}, "run_times": ["r²SCAN ground state, with core levels and field gradients, in VASP, 2 runs (161 to 162 atoms): 733 to 1,143 s each on 16 vCPUs (AMD EPYC).", "LAK ground state, with core levels and field gradients, in VASP (161 atoms): 518 s on 16 vCPUs (AMD EPYC).", "HSE06 ground state, with core levels and field gradients, in VASP (161 atoms): 2,060 s on 16 vCPUs (AMD EPYC)."]}